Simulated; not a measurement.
{"formula": "VCo2Zn", "space_group": "Fm-3m", "property": "magnetocrystalline anisotropy and orbital moments", "method": {"name": "r²SCAN with spin–orbit coupling, in the projected form, by second variation, summed by tetrahedra", "program": "dft", "known_error": "On 20 ferromagnetic metals in our tests, given their measured structures and orders, it had the measured easy direction for 16 and the anisotropy constant within a factor of two for 10, but another order can reverse its sign. r²SCAN has no unique form for spins that can tilt. On 60 random magnets with small cells, in the DFT code but with smearing, older PAW data and coarser k-meshes, the spin–orbit part in its multicollinear form, which we trust less, differed from the projected form's by a median of 21%, and had the other sign for 6. In the projected form, second variation came within 10% of self-consistent runs for 56 of the 58 of those that had both."}, "notes": ["The anisotropy is for 0 K, and includes the dipolar energy. We haven't tested the orbital moments against measurements.", "The remaining notes are on the crystal's structure and ground state.", "r²SCAN can give a metal moments that are too large, or that the real one lacks, and can choose the wrong order."], "caution": "The crystal's structure or ground state is in some doubt; see the notes after the results.", "values": {"anisotropy_constant_MJ_per_m3": -0.58, "anisotropy_energy_meV_per_magnetic_atom": -0.085, "easy_plane_at_right_angles_to": "c", "direction_is_clear_of_the_k_point_error": true, "orbital_moments_μB": {"spins along c": {"Co": 0.048}, "spins along a": {"Co": 0.048}}}, "structure": {"cell": {"a": 5.713}, "sites": [["V", "4a", 0, 0, 0], ["Co", "8c", 0.25, 0.25, 0.25], ["Zn", "4b", 0.5, 0.5, 0.5]], "relaxed_in": "r²SCAN", "starting_structure": "a calculated one from the Materials Project"}, "ground_state": {"method": "r²SCAN", "program": "dft", "energy_above_hull_meV_per_atom": 0, "magnetic_order": "antiferromagnetic"}, "notes_on_the_results": {"notes": ["In the calculated order, spins are opposed in 1/3 of the Co–Co pairs at 2.86 Å and in 2/3 at 4.04 Å. The real crystal's pattern can be another.", "Spin–orbit coupling is added to the collinear state by second variation. In r²SCAN the spin moments within atomic spheres are Co ±1.37 μB.", "The spins lie in the plane at right angles to c. Along c they cost 0.085 meV per magnetic atom more, so K = −0.58 MJ/m³, to within about 0.02 from the k-points and how they are summed. The order has less symmetry than the crystal, and this is for the domain whose spins are reversed by the shortest step along [011] and kept by that along [110].", "In meV per magnetic atom, the energy along a less that along c is made of −0.060 from spin–orbit coupling in second variation with smearing, +0.000 from removing the smearing and −0.024 from the dipolar fields between the atoms (without a sample's shape). Half the change in each element's spin–orbit energy is V −0.003, Co −0.059, Zn +0.002. That splits what two elements cause together equally between them, and would add up to the first part if second order were exact.", "Orbital moments are means over a site's atoms, projected on orthogonalised (Löwdin) atomic orbitals, in second variation, and positive where parallel to the atom's spin.", "The dipolar part is summed over the spin density of the run without spin–orbit coupling. It leaves out each atom's field on itself, taking an atom to be all the points that lie nearest to it. With touching spheres as the atoms, it would be −0.023 meV per magnetic atom, in place of −0.024.", "In its projected form, r²SCAN sees the spin density only along the direction that is being tested, so a tilt of the spins away from that direction has no exchange field.", "The finest k-mesh has 4,536 points. The directions' energies are summed on it by tetrahedra, which have no smearing but converge more slowly with the k-mesh. The density, the spin and orbital moments and the elements' shares have a Gaussian smearing of 0.1 eV. The PAW data and the cutoff, of 561 eV, are the defaults of the DFT code.", "The remaining notes are on the crystal's structure and ground state.", "In its magnetic order, a distortion strains the crystal by up to 2.8%, which is averaged out in the structure that is given."]}, "run_times": {"this_property": ["r²SCAN single point (8 atoms, 567 k-points, spin-polarised): 23 s on 4 vCPUs (Intel Xeon).", "NumPy and SciPy, dipolar sum over the spin density: 4 s on 4 vCPUs (Intel Xeon).", "r²SCAN single point with force-theorem magnetic anisotropy, continued from the converged state (8 atoms, 567 k-points, 4,536-point k-mesh for the non-self-consistent bands, spin-polarised): 3.5 min on 4 vCPUs (Intel Xeon).", "Together these used 16 vCPU-minutes."]}}